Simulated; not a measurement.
{"formula": "Rb2LiCoBr6", "space_group": "P-3m1", "property": "electric field gradients and quadrupole couplings", "method": {"name": "r²SCAN+U+rVV10 (U = 2.3 eV on Co)", "program": "dft", "known_error": "In our tests on 74 crystals, none a known magnet or with a U, 83 quadrupole couplings lay typically 10% from the measured ones, but small ones can be far off, and in four salts with nearly degenerate d orbitals Fe's Mössbauer splittings were mostly 1.6 to 3 times too large."}, "notes": ["The gradients are for atoms at rest. Vzz is the tensor's principal value of largest size. A coupling is the size of eQVzz/h, for the isotope's tabulated quadrupole moment Q (Stone, IAEA, INDC(NDS)-0833, 2021).", "The remaining notes are on the crystal's structure and ground state.", "A non-collinear magnetic order, of which none was calculated, may be lower.", "In our tests on five chlorides and bromides, the gap in r²SCAN with a U was up to 1.5 eV too narrow.", "r²SCAN+U+rVV10 can choose the wrong magnetic order, or give one to a crystal that really has none."], "caution": "The crystal's structure or ground state is in some doubt; see the notes after the results.", "values": {"sites": {"Rb": {"Vzz_1e21_V_per_m2": 1.46, "asymmetry": 0.11, "isotope": "87Rb", "quadrupole_coupling_size_MHz": 4.72, "highest_NQR_line_MHz": 2.37}, "Li": {"Vzz_1e21_V_per_m2": 0.027, "asymmetry": 0.1, "isotope": "7Li", "quadrupole_coupling_size_MHz": 0.026, "highest_NQR_line_MHz": 0.013}, "Co": {"Vzz_1e21_V_per_m2": -16.2, "asymmetry": 0.16, "isotope": "59Co", "quadrupole_coupling_size_MHz": 164, "highest_NQR_line_MHz": 35.1}, "Br": {"Vzz_1e21_V_per_m2": 27.5, "asymmetry": 0.04, "Vzz_axis": "towards a neighbouring Co", "isotope": "79Br", "quadrupole_coupling_size_MHz": 206, "highest_NQR_line_MHz": 103}}}, "structure": {"cell": {"a": 7.299, "c": 6.246}, "sites": [["Rb", "2d", "1/3", "2/3", 0.2625], ["Li", "1a", 0, 0, 0], ["Co", "1b", 0, 0, 0.5], ["Br", "6i", 0.1642, 0.8358, 0.7345]], "relaxed_in": "r²SCAN+U+rVV10 (U = 2.3 eV on Co)", "starting_structure": "a calculated one, made by putting other elements into a structure from the Materials Project or the Crystallography Open Database and relaxing it with the learned potential PET-OMat"}, "ground_state": {"method": "r²SCAN+U+rVV10", "program": "dft", "energy_above_hull_meV_per_atom": 66, "magnetic_order": "antiferromagnetic"}, "notes_on_the_results": {"notes": ["Among the atoms of Br, Vzz lies along 3 different directions.", "By Löwdin's projections, Br's p orbital along the axis of Vzz holds 1.71 electrons, and the two across it 1.93 each on average. These counts move charge from anions to cations, so they compare only between sites with like neighbours, and to about 0.03 electron. In our tests such counts followed large changes of a gradient, but not always those of about 10%.", "The gradients are those of the magnetic state, whose order, uneven filling of the orbitals or slight distortion can give a site a gradient or an asymmetry that the structure's symmetry forbids. Where it makes a site's atoms differ, the largest is given. Vzz runs from +26.4 to +27.5 at Br. An NQR line leaves out the hyperfine field of that order, which would split it.", "The remaining notes are on the crystal's structure and ground state.", "In its magnetic order, a distortion strains the crystal by up to 0.4%, which is averaged out in the structure that is given.", "The electrons with a U may settle in several states, and this is the lowest that a search found in this cell."]}, "run_times": {"this_property": ["r²SCAN+U+rVV10 single point with electric field gradients (20 atoms, 75 k-points, spin-polarised): 61 s on 16 vCPUs (Intel Xeon).", "r²SCAN+U+rVV10 single point (20 atoms, 75 k-points, spin-polarised): 59 s on 16 vCPUs (Intel Xeon).", "Together these used 32 vCPU-minutes."]}}